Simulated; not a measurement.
{"formula": "NaAlH4", "space_group": "I4_1/a", "property": "quasiparticle band gap", "method": {"name": "G₀W₀ from r²SCAN, without phonons or spin–orbit coupling", "program": "dft", "known_error": "In our tests on 11 crystals to which it gave over 7 eV, G₀W₀ from r²SCAN missed the measured band gap by 0.45 eV on average and by up to 0.9, and was too wide in all five oxides and too narrow in three of four fluorides."}, "notes": ["Excitons absorb light below this gap: by some tens of meV in a covalent semiconductor, by up to several tenths of an eV in an oxide, and by 1 to 4 eV where molecular ions or separate groups, such as NO₂⁻ or VO₄³⁻, hold them.", "The DFT code gives the quasiparticle levels, and our own scripts extrapolate them in plane waves and k-points and interpolate them onto a denser mesh of k-points.", "Coordinates of k are in the reciprocal axes of the conventional cell."], "caution": "The crystal's structure or ground state is in some doubt; see the notes after the results.", "values": {"band_gap_eV": 7.49, "gap_type": "indirect", "valence_top_at": "near k = (0.25, 0.08, 0.06)", "conduction_bottom_at": "near k = (0, 0, 0.34)", "least_direct_gap_eV": 7.64, "least_direct_gap_at": "near k = (0, 0, 0.33)", "numerical_error_eV": 0.06, "quasiparticle_weight_at_valence_top": 0.79, "quasiparticle_weight_at_conduction_bottom": 0.84, "gap_between_the_same_states_in_r²SCAN_eV": 5.21, "gap_between_the_same_states_with_bare_exchange_eV": 12.6}, "structure": {"origin_choice": 2, "cell": {"a": 4.957, "c": 11.052}, "sites": [["Na", "4a", 0, 0.25, 0.125], ["Al", "4b", 0, 0.25, 0.625], ["H", "16f", 0.1403, 0.013, 0.7055]], "relaxed_in": "r²SCAN", "starting_structure": "a measured one from the Crystallography Open Database"}, "ground_state": {"method": "r²SCAN", "program": "dft", "energy_above_hull_meV_per_atom": 0, "band_gap_eV": 5.21, "magnetic_order": "none"}, "notes_on_the_results": {"notes": ["On 32 k-points, with the screening and the empty bands cut off at 100 eV, G₀W₀'s gap is an unconverged 7.26 eV. Extrapolating the mesh, from 16 and 32 points, changes that by 0.00 eV. Extrapolating the basis, by runs with harder PAW files and cutoffs of up to 260 eV on a coarser mesh, and by a remainder that is fitted to higher cutoffs in small cells, changes it by +0.22 eV. An edge lies between the mesh's points, where the correction is interpolated. The numerical error is about ±0.06 eV, mostly from the basis.", "The remaining notes are on the crystal's structure and ground state.", "Its volume ends 5% smaller than in the measured structure from which it began, which is beyond the usual error.", "Only estimates put some other structures of this formula higher, so one may still be lower. They rest partly on a stored DFT result in the DFT code's r²SCAN, and partly on structures that a learned potential relaxed, and DFT didn't."]}, "run_times": {"this_property": ["G₀W₀@r²SCAN quasiparticle energies with their ground state, 6 runs (12 atoms): from 7 s (16 k-points, 324 bands, 100 eV screening cutoff) to 79 s (2×2×2 k-mesh, 1,317 bands, 260 eV screening cutoff) on 4 vCPUs (Intel Xeon), summing to 2.5 min.", "r²SCAN single point with band energies (12 atoms, 75 k-points, bands at 4 k-points): 6 s on 4 vCPUs (Intel Xeon).", "Together these used 10 vCPU-minutes."]}}